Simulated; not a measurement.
{"formula": "ScInTe3", "space_group": "Cmc2_1", "property": "doping limits", "method": {"name": "r²SCAN+rVV10 supercells of the charged native defects, at one k-point, corrected for their size, and set against HSE06's band edges", "program": "VASP 6.6.1, with our DFT code for the band edges and the permittivity, and pydefect 0.10.1 for the correction", "known_error": "Where two crystals' limits differed by 0.75 eV or more, the one with the lower value had reached the higher measured carrier density in 26 of 26 p-type pairs, mostly against three oxides, and 36 of 47 n-type ones, and in wide gaps the limits can be too hopeful by 0.7 eV or more."}, "notes": ["The limits are from vacancies of Sc, In and Te; interstitial Sc, In and Te; the antisites Te on Sc, Te on In, Sc on Te, In on Te and In on Sc. Net charges are in brackets, with any spin. With its electrons paired, each is taken at its usual charges, or, if it has none, at growing charges of both signs, up to one that is too great for it, and beyond 4 only as far as its ions' full charges lead. Unpaired electrons are tried where one of those states has a level for them. A listed state needn't be the defect's stable one anywhere in the gap, and at a high charge may include carriers that the host traps beside it. The supercell has 50 atoms, and its images lie 11.1 Å apart. There, at one mean-value k-point, away from Γ, VASP relaxed 104 defect structures with PBEsol, and then, with r²SCAN+rVV10, each defect's best at each charge that it held. A relaxation stops, often at its first step in the second functional, once it is predicted to gain under 4 meV more in the first or 8 meV in the second, and that gain is counted. One that runs out of steps may have up to 50 meV left. The size correction (after Kumagai and Oba) uses a static permittivity of 9.3 to 18.2 by axis.", "A limit is the Fermi level at which the first of these native defects costs nothing, and says nothing of whether a dopant dissolves or is shallow.", "The remaining notes are on the crystal's structure and ground state.", "Without spin–orbit coupling, a narrow gap in r²SCAN+rVV10 of a compound of Sb, Te, Hg or Tl can be too wide as well as too narrow.", "With spin–orbit coupling a gap in r²SCAN+rVV10 is usually too narrow, so it needn't be nearer the real one than the gap without."], "caution": "Some of these results are doubtful; see the notes after them.", "structure": {"cell": {"a": 4.281, "b": 21.829, "c": 7.065}, "sites": [["Sc", "4a", 0, 0.1675, 0], ["In", "4a", 0, 0.3809, 0.0804], ["Te", "4a", 0, 0.0582, 0.7542], ["Te", "4a", 0, 0.2683, 0.2816], ["Te", "4a", 0, 0.3964, 0.695]], "relaxed_in": "r²SCAN+rVV10", "starting_structure": "a calculated one from the Alexandria database"}, "values": {"host_band_gap_eV": 1.16, "p_type_limit_above_valence_band_eV": -0.22, "n_type_limit_below_conduction_band_eV": 0.02, "growth_for_these_limits": "the best for each doping"}, "ground_state": {"method": "r²SCAN+rVV10", "program": "our DFT code", "energy_above_hull_meV_per_atom": 18, "magnetic_order": "none"}, "notes_on_the_results": {"notes": ["Aligned by the mean electrostatic potential, HSE06's valence-band top lies 0.19 eV below r²SCAN+rVV10's, and its conduction-band bottom 0.23 eV above r²SCAN+rVV10's, whose gap is 0.74 eV with the supercell's settings. These values leave out spin–orbit coupling, which narrows the ground state's gap by 0.27 eV. The chemical potentials are bounded by the crystal's competing phases, calculated in our DFT code with r²SCAN+rVV10 at 0 K. Any lower form of its own formula is ignored. These energies put the crystal 18 meV per atom above its competing phases of other formulas, which is within the functional's error, so it is taken as level with them, which narrows the chemical potentials' range or fixes them.", "p-type limit: −0.22 eV, counted from the valence-band top into the gap, and so inside the band. Only with the Fermi level there would interstitial Sc (3+) and Te on Sc (+) cost nothing. By HSE06's edges that is too near the edge to tell whether p-type doping is hindered. This is with chemical potentials, counted from the elements at 0 K, of −3.55 eV for Sc, −1.00 eV for In and −0.03 eV for Te, in equilibrium with solid In₂Te₃ from our own calculations and solid Sc₂Te₃ from the Materials Project.", "In that growth, with the Fermi level at the valence-band top, the formation energies, in the order in which the donors would pin it, are 0.66 eV for interstitial Sc (3+), 0.22 eV for Te on Sc (+), 0.95 eV for interstitial In (3+), 0.91 eV for interstitial In (2+, spin 1/2), 2.16 eV for In on Te (3+), 0.80 eV for Te on In (+), 1.68 eV for the Te vacancy (2+), 3.19 eV for Sc on Te (3+), 5.50 eV for Sc on Te (5+), 1.12 eV for interstitial In (+), 2.58 eV for In on Te (2+, spin 1/2), 5.29 eV for Sc on Te (4+, spin 1/2), 3.46 eV for Sc on Te (2+, spin 1/2), 2.19 eV for In on Te (+), 2.56 eV for the Te vacancy (+, spin 1/2) and 3.65 eV for Sc on Te (+). Where a defect costs more at a greater charge, by these energies it never takes that charge with the Fermi level in the gap. For a lower form of Sc on Te (5+) there is only a rough estimate from PBEsol, by which it would pin the Fermi level later. Interstitial Sc (3+) has 6 Te at 2.91 to 3.05 Å and 1 In at 3.23 Å.", "n-type limit: 0.02 eV, counted from the conduction-band bottom into the gap. With the Fermi level there, the Sc vacancy (3−) costs nothing. By HSE06's edges that is too near the edge to tell whether n-type doping is hindered. This is with chemical potentials, counted from the elements at 0 K, of −3.19 eV for Sc, −0.64 eV for In and −0.28 eV for Te, in equilibrium with solid In₂Te₃ from our own calculations, solid Sc₂Te₃ from the Materials Project and solid In₇Te₁₀ from the Materials Project. The limit depends on how stable solid In₂Te₃ really is, for which only a predicted structure was used.", "In that growth, with the Fermi level at the conduction-band bottom, the formation energies, in the order in which the acceptors would pin it, are −0.05 eV for the Sc vacancy (3−), 0.00 eV for In on Sc (−, spin 1/2), 0.10 eV for In on Sc (2−), 0.24 eV for the In vacancy (3−), 0.71 eV for the Sc vacancy (2−, spin 1/2), 0.74 eV for the In vacancy (2−, spin 1/2), 1.17 eV for the Te vacancy (2−), 1.74 eV for interstitial Te (2−), 1.33 eV for the Te vacancy (−, spin 1/2), 1.83 eV for In on Te (−), 1.89 eV for interstitial Te (−, spin 1/2) and 4.14 eV for Sc on Te (−). Where a defect costs more at a greater charge, by these energies it never takes that charge with the Fermi level in the gap. For In on Te (3−) there is only a rough estimate from PBEsol, by which it would pin the Fermi level later. Around the Sc vacancy (3−), its 6 nearest Te (at first 2.90 to 2.99 Å away) move by up to 0.3 Å outwards and 0.1 Å inwards.", "Te on Sc (3+), Te on Sc (2+), Te on In (3+), Te on In (2+), In on Te (5+) and In on Te (4+) are left out, since each doesn't hold that charge here, and takes electrons from the valence band or from distant atoms. Interstitial Te (3−), Te on Sc (−), Sc on Te (3−) and Sc on Te (2−) are left out, since each doesn't hold that charge here, and gives electrons to the conduction band or to distant atoms. Whether a defect holds a charge was tested only in PBEsol or r²SCAN, so a state that is left out might be held with the Fermi level between r²SCAN's band edge and HSE06's. Both limits lie beyond r²SCAN's own band edges, so such a state could pin the Fermi level sooner. A hole or an electron in a wide orbital that is made of a band's own states is taken to move with that band's edge from r²SCAN to HSE06. The formation energies above include that change, which is 0.23 eV for the Te vacancy (+, spin 1/2), 0.19 eV for In on Te (2+, spin 1/2), 0.19 eV for the Sc vacancy (2−, spin 1/2), 0.23 eV for interstitial Te (−, spin 1/2) and 0.46 eV for Sc on Te (−)."]}, "run_times": {"this_property": ["Our DFT code, r²SCAN single point, 2 runs (10 atoms): 9 s (36 k-points) and 17 s (120 k-points) on 4 vCPUs (AMD EPYC 9R45).", "Our DFT code, r²SCAN single point with band energies (10 atoms, 60 k-points, bands at 103 k-points): 14 s on 16 vCPUs (AMD EPYC).", "Our DFT code, r²SCAN single point with band energies, 2 runs (10 atoms): 17 s (60 k-points, bands at 16 k-points) and 19 s (80 k-points, bands at 4 k-points) on 4 vCPUs.", "Our DFT code, HSE06 single point (10 atoms, 80 k-points): 1.8 min on 32 vCPUs (AMD EPYC).", "Our DFT code, r²SCAN DFPT Γ-point phonons, permittivity and Born charges with their ground state (10 atoms, 60 k-points, 240-point k-mesh for the density and further k-points of its own for the field's response): 16 min on 4 vCPUs (Intel Xeon Platinum 8488C).", "pydefect, finite-size charge corrections, 132 runs: 2 to 5 s each on 4 vCPUs, summing to 5.8 min.", "Its runs, timed or not, include those on the perfect crystal, and any on an element, but not those behind its hull of competing phases."]}}